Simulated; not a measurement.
{"formula": "CaC2", "space_group": "C2/m", "property": "relaxed structure and formation energy", "method": {"name": "r²SCAN", "program": "dft", "known_error": "On alloys and other crystals with few anions or none in our tests, it missed measured formation enthalpies by 0.05 eV per atom and volumes by 1.5% on average. Its competing phases and elements may have used any of our builds. Put on one zero, their energies agreed within 0.13 meV per atom in nine of ten, but about one magnetic run in fifty ended in another state."}, "notes": ["DFT took every step of the relaxation. No distortion of lower symmetry was looked for, except any that an order of spins or orbitals brings, so the crystal may be unstable against one.", "The hull is built from a list of measured and predicted phases of these elements, in the same method. Most of those were relaxed by a learned potential and then loosely by DFT, which in a few left the potential's cell as it was.", "The formation energy is relative to fcc Ca and graphite.", "The gap in r²SCAN is typically 20 to 30% too narrow, by our tests."], "caution": "Some of these results are doubtful; see the notes after them.", "structure": {"cell": {"a": 5.489, "b": 5.461, "c": 4.063, "beta": 128.28}, "sites": [["Ca", "2a", 0, 0, 0], ["C", "4i", 0.3946, 0, 0.8058]], "relaxed_in": "r²SCAN", "before_relaxation": {"source": "a calculated one from the Materials Project", "space_group": "P-1", "cell": {"a": 3.856, "b": 3.972, "c": 7.263, "alpha": 81.47, "beta": 86.77, "gamma": 62.41}, "sites": [["Ca", "2i", 0.2255, 0.4806, 0.2525], ["C", "2i", 0.1315, 0.9005, 0.5602], ["C", "2i", 0.4482, 0.1344, 0.934]]}}, "values": {"formation_energy_eV_per_atom": -0.139, "energy_above_hull_meV_per_atom": 94, "cohesive_energy_eV_per_atom": 5.91, "band_gap_eV": 1.73, "gap_is_direct": false, "least_direct_gap_eV": 2.79, "density_g_per_cm3": 2.23, "volume_Å3_per_atom": 15.93, "magnetic_order": "none", "dimensions_of_bonding": 3, "is_polar": false, "nearest_neighbours_Å": {"C–C": 1.25, "Ca–C": 2.57}, "neighbours": {"Ca": "10 C at 2.57 to 2.90 Å", "C": "1 C at 1.25 Å and 5 Ca at 2.57 to 2.90 Å"}, "shortest_distances_of_other_pairs_Å": {"Ca–Ca": 3.87}, "lowest_mixture_of_other_formulas": [{"formula": "Ca2C3", "space_group": "C2/m", "share_of_atoms": 0.833, "formation_energy_eV_per_atom": -0.28, "structure_is_from": "our own calculations"}, {"formula": "C", "share_of_atoms": 0.167}], "energy_above_that_mixture_meV_per_atom": 94}, "measured": ["Measured on CaC2 (I4/mmm): density 2.22 g/cm³ (specific gravity).", "Measured on CaC2 (tetragonal, I4/mmm): density 2.204 g/cm³ (X-ray).", "Measured on CaC2 (C11, I4/mmm): formation enthalpy -59.8 kJ/mol (298 K).", "Measured on CaC2 (α): formation enthalpy -0.217 eV/atom (298 K).", "Measured on CaC2 (I4/mmm): formation enthalpy -62.7 kJ/mol (298 K).", "Measured on CaC2 (P-1): volume 16.32 Å³/atom (diffraction)."], "notes_on_the_results": {"notes": ["The crystal's relaxation began in space group P-1 with 6 atoms in the primitive cell, and ended within 0.03 Å of the higher symmetry of space group C2/m.", "Through its 10 C, Ca shares faces with 4 Ca, and edges with 12 Ca.", "Started from a learned potential's guess instead, DFT relaxes the crystal into another form, which isn't clearly lower.", "Another structure of this formula, one from the Materials Project in space group C2/c, lies 4 meV per atom below the crystal, which counts as a tie, and has nearly the same volume.", "No moments survive from a start with parallel spins.", "The band gap is indirect, from a point near k = (0.04, 0, 0.41) to the zone-boundary point k = (1, 0, −0.5). The least direct gap lies at the zone-boundary point k = (1, 0, −0.5). Here k is in the reciprocal axes of the conventional cell."]}, "run_times": {"relaxation_and_ground_state": ["The learned potential PET-MAD, first guess at the structure, which DFT may not use (6 atoms): 11 s on 4 vCPUs (AMD EPYC).", "r²SCAN single point, 3 runs (spin-polarised): from 5 s (3 atoms, 6×6×6 k-mesh) to 9 s (6 atoms, 108 k-points) on 4 vCPUs (AMD EPYC), summing to 21 s.", "r²SCAN relaxation, 6 runs: from 5 s (6 atoms, 75 k-points, 2 steps) to 17 s (6 atoms, 108 k-points, 8 steps) on 4 vCPUs (AMD EPYC), summing to 60 s.", "r²SCAN relaxation, 2 runs (6 atoms, 2 steps): 6 s (440 k-points) and 7 s (432 k-points) on 16 vCPUs (AMD EPYC).", "r²SCAN single point with band energies, 3 runs (3 atoms, 6×6×6 k-mesh): from 5 s (bands at 32 k-points) to 6 s (bands at 327 k-points) on 4 vCPUs (AMD EPYC), summing to 16 s.", "Together these used 11 vCPU-minutes."]}}